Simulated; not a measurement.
{"formula": "LaNiN", "space_group": "P4_2/mmc", "property": "electric field gradients and quadrupole couplings", "method": {"name": "r²SCAN", "program": "our DFT code", "known_error": "In our tests on 74 crystals, 83 quadrupole couplings of various elements lay typically 10% from the measured ones, and within 25% four times in five, though small ones can be far off."}, "notes": ["The gradients are for atoms at rest. Vzz is the tensor's principal value of largest size. A coupling is the size of eQVzz/h, for the isotope's tabulated quadrupole moment Q (Stone, IAEA, INDC(NDS)-0833, 2021).", "The gradient at Ni is less sure than the known error says. In our repeats of gradients over 0.3 × 10²¹ V/m² that passed our other checks, our DFT code's and VASP's sizes differed by over a quarter at 17 of 48 sites of Ni and 12 of 44 of Ir, against 4% of all others."], "caution": "Some of these results are doubtful; see the notes after them.", "structure": {"cell": {"a": 3.69, "c": 7.244}, "sites": [["La", "2e", 0, 0, 0.25], ["Ni", "2b", 0.5, 0.5, 0], ["N", "2c", 0, 0.5, 0]], "relaxed_in": "r²SCAN", "starting_structure": "a calculated one, made by putting other elements into a structure from the Materials Project or the Crystallography Open Database and relaxing it with the learned potential PET-OMat"}, "values": {"sites": {"La": {"Vzz_1e21_V_per_m2": -13.0, "asymmetry": 0.0, "isotope": "139La", "quadrupole_coupling_size_MHz": 64.8, "highest_NQR_line_MHz": 13.9}, "Ni": {"Vzz_1e21_V_per_m2": -4.95, "asymmetry": 0.29, "isotope": "61Ni", "quadrupole_coupling_size_MHz": 19.4, "highest_NQR_line_MHz": 9.83}, "N": {"Vzz_1e21_V_per_m2": -1.85, "asymmetry": 0.65, "Vzz_axis": "at right angles to c", "isotope": "14N", "quadrupole_coupling_size_MHz": 0.917, "highest_NQR_line_MHz": 0.837}}}, "ground_state": {"method": "r²SCAN", "program": "our DFT code", "energy_above_hull_meV_per_atom": 89, "magnetic_order": "none"}, "notes_on_the_results": {"notes": ["By Löwdin's projections, N's p orbital along the axis of Vzz holds 1.45 electrons, and the two across it 1.40 each on average. These counts move charge from anions to cations, so they compare only between sites with like neighbours, and to about 0.03 electron. In our tests an imbalance of under 0.2 electron followed the gradient poorly.", "At La and Ni, a coarser mesh of k-points may change the gradient by up to a quarter, or by 0.04 × 10²¹ V/m² where it is small."]}, "run_times": {"this_property": ["Our DFT code, r²SCAN single point with electric field gradients (6 atoms, 3,872 k-points): 12 s on 16 vCPUs (AMD EPYC).", "Our DFT code, r²SCAN single point with electric field gradients (6 atoms, 1,728 k-points): 21 s on 4 vCPUs (AMD EPYC).", "Our DFT code, r²SCAN single point (6 atoms, 968 k-points): 17 s on 4 vCPUs (AMD EPYC).", "Together these used 5.7 vCPU-minutes."]}}